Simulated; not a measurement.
{"property": "binding of a point defect to a dislocation", "host": "InP", "host_structure": "zinc-blende", "dislocation": "perfect screw dislocation", "burgers_vector": "1/2⟨110⟩, 4.18 Å long", "line": "⟨110⟩", "form": "glide set, reconstructed with a double period, which in r²SCAN lies 0.01 eV/Å above the lowest form found", "defect": "Si in place of P", "series": ["Substitutes for P, and its vacancy, at the perfect screw dislocation (glide set) in InP, by defect", "Si in place of P at the dislocations of InP, by dislocation"], "definition": "The defect's energy in the perfect crystal less that at its best place found at the core, each over the same cell without it, so that a positive value means attraction. The defect is defined by the atoms added and removed, and may take any shape. The main value has the Fermi level at the middle of each method's own gap, and on each side the charge that HSE06 makes stable there, among those found. The cores' own bands keep their filling.", "cell": "A periodic cell of 576 atoms, 16.7 Å long along the line, has two straight dislocations of opposite sign. Each lies 20 Å from the nearest other, and the cell was strained to cancel its mean stress, except along the line. They were begun undissociated, and the cell is too small for widely split partials. One dislocation takes the defect.", "method": "Plane-wave PAW DFT in our DFT code, at 0 K, with no vibrations or spin–orbit coupling. Every run has a cutoff of 330 eV (the middle of its fade, and below the program's default for many elements) and Gaussian smearing of 0.01 eV. r²SCAN relaxed the structures, at its own lattice. The values in HSE06 and a dielectric-dependent r²SCAN hybrid (10.3% exact exchange, which is 1/ε∞ in r²SCAN) are single points on those. Each supercell's energy follows our DFT code's search for lower electronic states, magnetic ones included. The reference is a perfect supercell of 576 atoms with the same length along the line. Forces are under 0.02 eV/Å, at the k-point (¼, ¼, ¼). Charged cells have Kumagai and Oba's correction, with r²SCAN's static permittivity (a mean of 12.7), and the two cells are aligned by the potential at the atoms farthest from the cores. A charge counts only where our own test finds its carriers bound to the defect, and not spread through the cell or along a core. A carrier that only a hybrid's own relaxation would trap is missed.", "search": "At the core the learned potential PET-MAD made 62 relaxations, from unlike sites and from random leaps. At each charge of the main search another learned potential relaxed 42 starts. DFT relaxed 26 structures: the lowest of those and some sites picked for their strain or bonding, and at other charges its own lowest and some with a bond opened. The perfect crystal was searched likewise, with 5 in DFT.", "known_errors": "This kind of calculation missed its small check against measurements. In Si, r²SCAN binds neutral O 44% and neutral B 90% more strongly than measured, and neutral Au 53% more weakly, though measurements average over sites. A weaker check of sites, mostly against images of nitride alloys, passed with 9 of 10: in eight cases in GaN, AlN and diamond (four from one experiment) r²SCAN puts the solute on the observed side of the core, as its size alone would, and in GaN it picks the dislocation that gathers more Al, but not the one that gathers more Mg. Binding energies in other hosts, and the charge levels, are unchecked. In 15 repeats, a cell with 1.8 times the atoms changed r²SCAN's binding by 0.025 eV (3%) on average, and by up to 0.08 eV (20%) for a charged dopant in GaAs. In 5, a longer line changed it by 0.016 eV (1%) on average. In 29 random cases, two searches from different seeds, one twice as wide and neither with exchanges of atoms, gave main values within 0.05 eV in 25. For a vacancy and an interstitial in SiC they differed by 0.6 and 0.7 eV (19 and 66%). In 6 cases the energy at some charge differed by over 0.1 eV, so the other charges and the levels are less sure. On 67 bindings in 14 semiconductors, r²SCAN in VASP differed by 0.024 eV (2%) on average, and at most by 0.18 eV (43%), for Cu in InP. That leaves out five in which VASP ended in another spin state, and those in which it gave no value. In 58 tests of r²SCAN, PBEsol and RPBE on small cells, these settings gave forces within 0.5% of those at 600 eV with the default cores.", "doubts": ["Some of these results are doubtful; see the notes after them."], "charge": {"at_the_core": 1, "in_the_perfect_crystal": -1}, "binding_energy_eV": {"r²SCAN": 0.7, "HSE06": 1.01, "dielectric-dependent r²SCAN hybrid": 0.82}, "agreement": "All find attraction. They span 0.31 eV, or 37% of their mean size.", "by_charge": {"+3": {"r²SCAN at the core": "1 P + 3 In at 2.31–2.66 Å, 0.0 μB, but not stable while the clean core is neutral, so the core itself may hold these carriers", "r²SCAN in the perfect crystal": "not calculated"}, "+2": {"r²SCAN at the core": "1 P + 3 In at 2.30–2.67 Å, 1.0 μB, but not stable while the clean core is neutral, so the core itself may hold these carriers", "r²SCAN in the perfect crystal": "not calculated"}, "+1": {"r²SCAN at the core": "1 P + 3 In at 2.30–2.66 Å, 0.0 μB", "r²SCAN in the perfect crystal": "leaves holes in a band"}, "0": {"r²SCAN at the core": "1 P + 3 In at 2.31–2.63 Å, 1.0 μB", "r²SCAN in the perfect crystal": "4 In at 2.54–2.57 Å, 1.0 μB", "binding_eV": {"r²SCAN": 0.85}}, "−1": {"r²SCAN at the core": "1 P + 3 In at 2.32–2.62 Å, 0.0 μB", "r²SCAN in the perfect crystal": "4 In at 2.53 Å, 0.0 μB", "binding_eV": {"r²SCAN": 0.65, "HSE06": 0.66}}}, "charge_levels": {"about": "Transitions between the charges that count, in eV above the perfect crystal's valence edge, so with no shallow, hydrogen-like ones. HSE06 has only the charges that r²SCAN makes stable, or nearly so, in or near its gap, at the core or in the crystal. The core's are given only within the window in which the clean core stays neutral, as judged by the clean array's bands and by opening a bond to trap two carriers.", "r²SCAN": {"crystal's_gap": 1.03, "in_the_perfect_crystal": {"0/−1": 0.08}, "window": [0.25, 0.93], "at_the_core": {"+1/−1": 0.54}, "binding_eV_with_the_Fermi_level_at_the_window's_ends": [1.23, 0.65]}, "HSE06": {"crystal's_gap": 1.36, "in_the_perfect_crystal": {"0/−1": 0.14}, "window": [0.55, 1.25], "at_the_core": {"+1/−1": 0.85}, "binding_eV_with_the_Fermi_level_at_the_window's_ends": [1.26, 0.66]}}, "by_place": {"about": "r²SCAN's binding at each unlike place that it relaxed, with the charge −1 there and in the perfect crystal.", "columns": ["x from the core's middle (Å)", "y", "the clean site's volume (% over the crystal's)", "nearest atoms", "binding (eV)"], "rows": [[0.3, -0.2, -3.9, "1 P + 3 In at 2.32–2.62 Å", 0.65], [0.3, -0.2, -4.1, "1 P + 3 In at 2.32–2.63 Å", 0.64], [3.6, -0.1, 2.3, "4 In at 2.56–2.58 Å", 0.3], [-2.1, -3.4, 2.3, "4 In at 2.51–2.63 Å", 0.19], [-10.6, -10.3, 0.0, "4 In at 2.53–2.54 Å", 0.0, "between the dislocations"], [-1.2, 3.3, 3.9, "4 In at 2.53–2.57 Å", -0.03], [4.0, -0.2, -4.2, "4 In at 2.50–2.55 Å", -0.07]]}, "structures_in_r²SCAN": {"about": "Of the main states. Atoms are given in Å from the guest, with z along the line, and at the core y normal to {111}. The crystal's nearest neighbours are 2.56 Å apart. A Löwdin charge depends on its basis, and suits only a comparison of the two places.", "clean_core": {"period_ang": 8.35, "in_8.35_ang_of_line": {"rings_of_3_4_5_or_7_atoms": {"5": 4, "7": 8}, "atoms_without_their_four_usual_neighbours": {"In bonded to 1 In and 3 P": 2, "P bonded to 3 In and 1 P": 2}}, "shortest_and_longest_bonds_ang": {"In–P": [2.52, 2.69], "P–P": [2.26, 2.26], "In–In": [2.95, 2.95]}, "least_and_greatest_bond_angle_deg": [90, 128]}, "at_the_core": {"ang_from_the_core's_middle": 0.5, "clean_site's_Voronoi_volume_percent_over_the_crystal's": -3.9, "clean_site's_neighbours": {"In": 3, "P": 1}, "electron's_potential_energy_at_the_clean_site_over_the_far_atoms'_eV": -0.5, "nearest_atoms": "1 P + 3 In at 2.30–2.66 Å", "ang_off_its_site": 0.17, "host_atoms_that_moved_over_0.3_bonds": 2, "Lowdin_charge_e": -0.1, "moment_added_to_the_cell_muB": 0.0, "charge_correction_eV": 0.06, "atoms": ["Si 0.00 0.00 0.00", "P 0.05 -0.01 -2.30", "In -1.99 1.34 0.71", "In -0.16 -2.48 0.63", "In 2.08 1.00 1.31", "P 3.59 0.11 -0.63", "In 2.35 1.02 -2.63", "P 1.15 -3.43 -1.32", "In -0.12 -2.42 -3.31", "P -2.59 -3.19 0.05", "P -1.68 3.82 0.72", "In -1.67 1.24 -3.71", "P -4.08 0.26 1.54", "In 3.50 -2.43 -1.01", "P 0.99 -3.15 2.88", "In 0.81 4.45 0.17", "P 2.06 3.53 -2.00", "P 2.03 3.50 2.15"]}, "in_the_perfect_crystal": {"nearest_atoms": "4 In at 2.53 Å", "ang_off_its_site": 0.0, "host_atoms_that_moved_over_0.3_bonds": 0, "Lowdin_charge_e": -0.29, "moment_added_to_the_cell_muB": 0.0, "charge_correction_eV": 0.05, "atoms": ["Si 0.00 0.00 0.00", "In -1.20 0.84 2.07", "In -1.19 0.85 -2.07", "In 2.39 0.84 0.00", "In 0.00 -2.53 0.00", "P -0.01 0.01 4.19", "P -0.01 0.01 -4.19", "P 2.44 3.42 0.00", "P -3.63 0.01 -2.11", "P -2.41 -3.44 0.00", "P 1.21 -3.44 2.09", "P -1.22 3.42 2.11", "P -3.63 0.01 2.11", "P -1.22 3.42 -2.11", "P 3.64 0.01 -2.09", "P 1.21 -3.44 -2.09", "P 3.64 0.01 2.09"]}}, "notes_on_the_results": {"doubts": ["Atoms over two bonds from the defect moved by up to 1.0 Å, so the core has shifted or been rebuilt, and the value holds for one defect in each 17 Å of line."]}, "run_times": ["r²SCAN relaxation of the host alone in the dipole's cell, with a search for lower electronic states, in our DFT code (576 atoms): 54 s on one H200.", "a search of a defect's sites and shapes, with the learned potential PET-MAD, 2 runs (576 atoms): 136 to 218 s each on 16 vCPUs (AMD EPYC, Intel Xeon).", "r²SCAN relaxation of the defect in the dipole's cell, with a search for lower electronic states, in our DFT code, 26 runs (576 atoms): 49 to 157 s each on one H100.", "relaxations with a learned potential, and not DFT, 8 runs (576 atoms): 5 to 12 s each on one shared H100.", "r²SCAN relaxation of the host after the guest has left, in the dipole's cell, with a search for lower electronic states, in our DFT code, 3 runs (576 atoms): 66 to 83 s each on one H100.", "HSE06 single point of the defect in the dipole's cell, with a search for lower electronic states, in our DFT code, 3 runs (576 atoms): 121 to 127 s each on one H100.", "HSE06 single point of the host alone in the dipole's cell, with a search for lower electronic states, in our DFT code (576 atoms): 109 s on one H200.", "r²SCAN relaxation of carriers that the clean core traps, in the dipole's cell, with a search for lower electronic states, in our DFT code, 3 runs (576 atoms): 59 to 450 s each on one H200.", "r²SCAN relaxation of carriers that the clean core traps, in the dipole's cell, with a search for lower electronic states, in our DFT code (576 atoms): 65 s on one H100.", "HSE06 single point of carriers that the clean core traps, in the dipole's cell, with a search for lower electronic states, in our DFT code, 2 runs (576 atoms): 107 to 114 s each on one H200.", "dielectric-dependent r²SCAN hybrid single point of the defect in the dipole's cell, with a search for lower electronic states, in our DFT code (576 atoms): 159 s on one H100.", "dielectric-dependent r²SCAN hybrid single point of the host alone in the dipole's cell, with a search for lower electronic states, in our DFT code (576 atoms): 151 s on one H100.", "r²SCAN relaxation of the host alone in the perfect supercell, with a search for lower electronic states, in our DFT code (576 atoms): 46 s on one H100.", "r²SCAN relaxation of the defect in the perfect supercell, with a search for lower electronic states, in our DFT code, 5 runs (576 atoms): 54 to 109 s each on one H100.", "HSE06 single point of the defect in the perfect supercell, with a search for lower electronic states, in our DFT code, 2 runs (576 atoms): 117 to 177 s each on one H100.", "HSE06 single point of the host alone in the perfect supercell, with a search for lower electronic states, in our DFT code (576 atoms): 111 s on one H200.", "dielectric-dependent r²SCAN hybrid single point of the defect in the perfect supercell, with a search for lower electronic states, in our DFT code (576 atoms): 161 s on one H100.", "dielectric-dependent r²SCAN hybrid single point of the host alone in the perfect supercell, with a search for lower electronic states, in our DFT code (576 atoms): 148 s on one H200."]}